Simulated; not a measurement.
{"property": "adsorption energy", "adsorbate": "C4F8", "adsorbate_name": "octafluorocyclobutane", "adsorbate_formula": "C4F8", "surface": "bare α-Al₂O₃(0001)", "series": ["Adsorption of the fluorocarbons on bare α-Al₂O₃(0001), changing the carbon frame", "Adsorption of C4F8 on bare oxides, changing the oxide", "Adsorption of C4F8 on α-Al₂O₃(0001), changing how the surface is ended"], "definition": "The energy of the slab with one adsorbate, less those of the relaxed clean slab and the free adsorbate, so that a negative one means binding. It has no zero-point, thermal or spin–orbit term.", "method": "Plane-wave PAW DFT, with a dipole correction and Gaussian smearing of 0.01 eV, extrapolated to none. r²SCAN+rVV10 relaxed the slabs at a cutoff of 570 eV with the Γ point. rev-vdW-DF2, RPBE-D3, HSE06-D3 and ωB97M-V are self-consistent single points on those structures, at 510 eV (570 for ωB97M-V). D3 is the dftd3 library's, with zero damping for RPBE and Becke–Johnson damping for HSE06. The free adsorbate is in a box, at Γ, relaxed from a conformer that the learned potential OrbMol chose. The DFT code's cutoffs are the middle of a smooth edge, and its single points have its search for lower electronic states. The slab's runs have no spin, and that with the adsorbate was tested for a magnetic state.", "slab": "The slab was cut from the bulk crystal, with 4 Al–O₃–Al layers, of which the lowest is held. Its back is bare and relaxed. Its cell has 56 Al and 84 O, and one adsorbate on one side, which is 0.73 per nm².", "search": "The learned potential PET-MAD with D3 and another learned potential proposed poses from 240 starts and 48 further moves. DFT took a few steps in 10 trials, and went on to relax 4. The search was for the whole molecule, and didn't look for its reactions, whose products may lie much lower. Starts were put in contact, so a barrier may lie between the gas and a structure here.", "known_errors": "Against 25 measured energies of small molecules on bare MgO, TiO₂ and ZnO, r²SCAN+rVV10 passed our check. It missed them by 0.12 eV on average (20% of their mean), always binding too strongly, and changes between like cases by 0.08 eV (23%). The other methods' errors in the energies were 9% in rev-vdW-DF2, 17% in RPBE-D3, 24% in HSE06-D3 and 19% in ωB97M-V. None of those adsorbates had F, so this case counts as unchecked. In 76 adsorptions of molecules on silicon and, less often, its oxide and nitride, mostly weak ones, the mean differences from our values corrected to CCSD(T) were 8% (0.05 eV) for r²SCAN+rVV10, 10% for rev-vdW-DF2, 12% for ωB97M-V, 15% for RPBE-D3 and 17% for HSE06-D3. In 70 random cases, two searches that were at least as thorough as this one differed by over 0.05 eV in five (by up to 1.2 eV, or about 50%), and in a sixth only one of them found a minimum with the molecule whole. So a lower structure is missed in a few per cent or more. In 25 cases, 1.3 to 2 times the area moved the energy by 0.02 eV on average (1%), and 0.19 at most. In 27 cases on nine crystalline faces, a slab half as thick again moved it by 0.01 eV on average (1%) and 0.08 at most, but on rutile TiO₂(110) the thickness moved it by up to 0.3 eV (12%).", "adsorption_energy_eV": {"r²SCAN+rVV10": -0.68, "rev-vdW-DF2": -0.47, "RPBE-D3": -0.35, "HSE06-D3": -0.55, "ωB97M-V": -0.67}, "agreement": "The 5 functionals agree on the sign. They span 0.33 eV, or 49% of r²SCAN+rVV10's value.", "log10_of_the_desorption_rate_per_s": {"about": "Only an estimate, which takes the binding energy for the barrier. Its prefactor of 1e16 per second is assumed, and could be off by two or three powers of ten. Each 0.1 eV of error in the energy is about another, and r²SCAN+rVV10 mostly binds too strongly, so the true rate is probably higher, and may lie outside the range. A reaction may come first.", "150 °C": {"r²SCAN+rVV10": 8, "range_over_the_functionals": [8, 12]}, "300 °C": {"r²SCAN+rVV10": 10, "range_over_the_functionals": [10, 13]}}, "in_r²SCAN+rVV10": {"geometry": {"about": "A bond here is a distance within 0.4 Å of the sum of two covalent radii, or 0.3 Å with H.", "binding": "1 of its F is bonded to 1 Al of the surface.", "bonds_to_the_surface": {"adsorbate F (which had bonds to 1 C) to surface Al (which had bonds to 3 O)": {"ang": [2.06], "bond_index_ICOBI": [0.22]}}, "height_of_its_lowest_F_over_the_outermost_Al_and_O_ang": 2.31, "its_most_changed_bonds_free_and_adsorbed_ang": {"C–F": [[1.34, 1.384], [1.331, 1.316], [1.34, 1.329], [1.34, 1.329]]}, "largest_move_in_the_slab_but_for_H_ang": {"Al": 0.16}, "shortest_distance_to_its_periodic_images_ang": 9.1}, "parts_of_the_energy_eV": {"straining_the_slab": 0.06, "straining_the_adsorbate": 0.07, "joining_the_two_in_those_shapes": -0.81}, "rVV10's_term_within_the_whole_eV": -0.33, "bader_charges_e": {"net_on_the_adsorbate's_atoms": -0.04, "at_its_closest_bonds_before_and_after": {"adsorbate F (which had bonds to 1 C)": [-0.65, -0.7], "surface Al (which had bonds to 3 O)": [2.55, 2.57]}}, "dipole_of_the_free_adsorbate_debye": 0.0, "shift_of_the_vacuum_level_on_adsorption_eV": -0.41, "structure": {"about": "In Å, from the slab's nearest atom, with z along the outward normal.", "cell_ang": [[12.576, 0.0, 0.0], [-6.288, 10.891, 0.0], [0.0, 0.0, 28.0]], "adsorbate": ["F 1.97 1.06 2.45", "C 1.34 -0.04 2.78", "F 0.17 -0.14 2.05", "C 1.09 -0.18 4.32", "F 1.26 0.93 5.03", "F -0.10 -0.73 4.59", "C 2.25 -1.24 4.39", "F 1.97 -2.37 5.03", "F 3.38 -0.71 4.87", "C 2.25 -1.32 2.82", "F 3.46 -1.18 2.27", "F 1.64 -2.41 2.38"], "nearest_atoms_of_the_slab": ["Al 0.00 0.00 0.00", "Al 4.48 -1.55 -0.13", "O 1.57 -0.58 -0.29", "O -1.29 -1.05 -0.30", "O 0.62 -3.00 -0.30", "O 2.29 2.05 -0.30", "O 3.19 -2.62 -0.30", "O 4.21 0.11 -0.31", "O -0.27 1.65 -0.30", "Al 0.90 -4.66 -0.20", "Al 3.59 3.12 -0.20", "Al 2.69 0.52 -1.17", "O 6.06 -2.14 -0.29", "Al 1.79 -2.06 -1.45"]}}, "orbital_levels_from_the_vacuum_eV": {"about": "A thin slab's edges differ from a thick crystal's, and may be those of either face. An empty level within 1.2 eV of the vacuum is left out.", "r²SCAN+rVV10": {"clean_slab_over_the_whole_zone": {"highest_filled": -6.63, "lowest_empty": -1.29}, "free_adsorbate": {"highest_filled": -8.22, "lowest_empty": -1.9}, "with_the_adsorbate_on_the_mesh": {"highest_filled": -6.24, "lowest_empty": -2.35, "shares_of_those_on_the_adsorbate": [0.0, 0.97]}}, "HSE06": {"clean_slab_over_the_whole_zone": {"highest_filled": -7.37}, "free_adsorbate": {"highest_filled": -9.23, "lowest_empty": -1.52}, "with_the_adsorbate_on_the_mesh": {"highest_filled": -6.98, "lowest_empty": -1.92, "shares_of_those_on_the_adsorbate": [0.0, 0.97]}}}, "runs_below": "They are those on the slab with its adsorbate, and any that ran out of memory. The references' had like inputs, and are left out with their warnings. The first steps were stopped after six on purpose, which the DFT code can call a failure.", "run_times": ["relaxations with a learned potential, and not DFT (152 atoms): 28 s on one shared H100.", "search for poses with the learned potential PET-MAD-S 1.6.0 and D3 (152 atoms): 1,894 s on 16 vCPUs (AMD EPYC).", "r²SCAN+rVV10 first steps from several poses in the DFT code, 3 runs (152 atoms): 188 to 352 s each on 8 vCPUs (AMD EPYC).", "r²SCAN+rVV10 relaxation, 3 runs (152 atoms): 40 to 293 s each on 8 vCPUs (AMD EPYC).", "r²SCAN+rVV10 single point, 2 runs (152 atoms): 143 to 239 s each on 8 vCPUs (Intel Xeon).", "rev-vdW-DF2 and RPBE single points (152 atoms): 48 s on 8 vCPUs (AMD EPYC).", "HSE06 single point (152 atoms): 12 s on one H200.", "ωB97M-V single point (152 atoms): 23 s on one H200."]}